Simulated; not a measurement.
{"material": "amorphous SiO₂/largely crystalline HfO₂ with an oxide layer of 75% Ba and 25% Gd", "family": "dipole layers between amorphous silica and largely crystalline hafnia", "design": {"dopant": "Gd", "codopant": "Ba", "share": 75}, "added_cations_1e14_per_cm2": {"Ba": 5.44, "Gd": 1.81}, "method": "Learned potentials made this structure. NEP89 quenched the two films, and PET-MAD relaxed them, and then, with every mass set to 25 u, melted the middle of the stack at 5000 K, held it at 3200 K for 4.5 ps, cooled it to 1400 K in 9 ps and then to 100 K, and relaxed it. r²SCAN in VASP at 420 eV (PAW, Γ point, dipole correction) then relaxed it for up to 12 steps, towards 0.12 eV/Å. Atoms tagged 0 stayed where the potentials put them, and those tagged 2 moved as one body. A threshold shift is the vacuum step of a blank, which is the same stack with a layer of HfO₂, less this stack's. The learned potential is poor for open 4f shells, so it melted Y in place of Gd, and only the DFT relaxation tells the two apart. There Gd is trivalent, with its 4f electrons held in the core, so their levels are left out of the gap. Our DFT code has no PAW file of Eu, Gd or Yb with 4f in the core, so VASP calculated these cells. The undoped ones are our DFT code's.", "check_against_measurements": "This method missed its check: for six elements, differences between mean shifts were 0.32 V off, where 0.25 was allowed and predicting no change gives 0.44. That supports a large change's direction, and not its size. The other quantities are unchecked. No measured shift was compared for Ba. Measured with Gd alone, in other stacks: about −0.35 V from a cap of unknown dose, though +0.11 V without the gate's silicon overlayer (Caraveo-Frescas et al., Applied Physics Letters, 2012).", "limits": "There is no silicon channel, gate metal or fixed charge, and the layer was put at the interface by hand. The potentials have no explicit long-range electrostatics. PET-MAD's energies favour large dipoles more than r²SCAN's do, so it probably exaggerates differences between layers. The slab's free faces can set its gap. The melt's height is fixed by an assumed volume for each oxide, which the added thickness mostly repeats.", "note": "This is one small glass. Its step scatters from glass to glass by 0.6 to 1.2 V, depending on the layer, so only the mean of many is a prediction. A state's shares are of its weight inside VASP's PAW spheres, and another division would give other shares.", "zero_of_the_shifts": "The blank only adds HfO₂ to HfO₂, which should shift nothing, yet its vacuum step lies 0.26 ± 0.05 V from that of the stack with no layer, for an unknown cause. So the zero of these shifts is unsure by about that much, and those from the blank were mostly more negative than the measured ones.", "threshold_shift_of_all_cells_V": {"mean": -1.005, "standard_error": 0.079, "cells": 126, "mean_from_the_stack_with_no_layer": -0.74}, "r2SCAN": {"vacuum_step_hafnia_less_silica_eV": -1.664, "slab_gap_eV": 3.466, "highest_filled_state_shares": {"O": 0.99, "Si": 0.01, "Hf": 0.0, "Gd": 0.0, "Ba": 0.0}, "lowest_empty_state_shares": {"O": 0.14, "Si": 0.0, "Hf": 0.86, "Gd": 0.0, "Ba": 0.0}, "threshold_shift_V": 0.657, "largest_force_left_eV_per_angstrom": 0.136, "dopants": {"Ba": {"effective_coordination_number": 4.8, "oxygen_bond_angstrom": 2.668, "share_of_its_oxygens_on_Si": 0.43, "share_of_its_oxygens_on_Hf": 0.52}, "Gd": {"effective_coordination_number": 5.07, "oxygen_bond_angstrom": 2.271, "share_of_its_oxygens_on_Si": 0.4, "share_of_its_oxygens_on_Hf": 0.5}}, "Si_O_Si_bridges": 45, "oxygens_on_one_Si": 7, "O_O_bonds": 0}, "structure_from_the_learned_potentials": {"cell_angstrom": [10.5, 10.5, 29.0], "elements": "O Si O Si O O O O O O Si O Si O O O O Si O Si O O O Si O O Si O O O O Si Si Si O O Si O Si O O O O O O O Si Si Si O Si O Si Si O Si O O O O Si O Si Si O O O O O O Si O O Hf O O Hf Hf Hf Hf O Hf O O Hf O Hf Hf Hf Hf O Hf O O O Hf O O Hf Hf O O O O O O O O O O O Hf Hf O O O O O Hf O Hf Hf O Hf Hf O O O Hf O O O O O O O Hf O O O O O O O O Gd Gd O O O O Ba Ba Ba O O Ba Ba O Ba O", "tags": "01110011101001001010010001100110000011100011000111010000011110111111101121121222211212222111122112211222212212121121222121121112222112111112121111111111111111111", "positions_angstrom": [[3.092, 1.121, 7.379], [10.413, 8.862, 11.164], [5.559, 5.579, 9.155], [5.714, 8.565, 10.723], [2.183, 6.984, 5.588], [3.866, 6.94, 7.629], [1.595, 2.28, 9.306], [10.102, 8.38, 9.618], [3.036, 0.689, 11.836], [9.058, 6.115, 8.297], [2.738, 9.971, 10.865], [5.565, 9.463, 7.221], [1.804, 0.98, 8.345], [0.084, 6.038, 10.418], [3.583, 2.873, 5.565], [0.832, 9.074, 6.227], [9.951, 3.676, 9.713], [8.568, 6.41, 6.787], [2.113, 10.275, 9.365], [7.041, 9.083, 7.783], [3.903, 4.361, 7.862], [9.858, 7.704, 12.198], [1.005, 6.893, 7.9], [4.42, 4.039, 6.348], [9.868, 6.897, 5.898], [4.229, 9.266, 10.522], [6.191, 8.402, 13.715], [9.535, 0.22, 5.219], [8.294, 2.97, 7.848], [0.017, 2.018, 11.579], [5.318, 9.332, 14.704], [8.001, 0.454, 5.751], [0.483, 0.132, 5.953], [3.167, 1.306, 5.774], [6.786, 10.088, 5.013], [8.024, 4.979, 6.164], [3.167, 4.584, 11.161], [5.599, 7.012, 10.97], [5.18, 5.398, 13.173], [7.524, 7.674, 7.029], [7.779, 2.079, 5.573], [0.487, 0.898, 7.4], [6.719, 8.994, 9.431], [7.999, 6.402, 10.77], [7.997, 10.326, 7.28], [5.934, 3.531, 6.555], [3.774, 6.914, 5.984], [8.437, 3.176, 9.424], [0.712, 2.992, 10.438], [1.509, 9.022, 11.468], [7.532, 3.424, 6.496], [4.166, 3.46, 10.75], [3.947, 5.738, 8.735], [5.308, 9.598, 5.624], [4.627, 8.132, 5.273], [0.841, 7.464, 6.376], [4.285, 0.281, 5.207], [8.338, 1.66, 10.097], [6.277, 9.129, 12.187], [9.52, 10.177, 11.515], [9.054, 1.234, 11.51], [4.343, 5.45, 5.52], [10.332, 6.844, 9.041], [6.539, 5.607, 10.502], [7.3, 4.071, 10.068], [9.391, 5.19, 12.766], [1.64, 3.962, 11.368], [2.981, 5.763, 10.02], [9.467, 2.622, 14.762], [1.712, 0.873, 5.142], [9.399, 6.238, 11.551], [7.65, 8.279, 14.43], [3.674, 3.147, 21.98], [6.234, 1.153, 18.242], [2.495, 1.508, 20.328], [8.874, 8.394, 23.934], [1.27, 8.197, 18.387], [10.171, 3.142, 23.563], [2.26, 8.395, 22.462], [4.923, 3.143, 23.564], [6.394, 10.143, 22.172], [6.623, 4.824, 18.486], [8.424, 4.824, 15.627], [8.923, 6.642, 21.977], [8.723, 10.124, 19.788], [8.874, 1.396, 23.934], [10.171, 6.642, 23.562], [10.172, 10.142, 23.563], [7.508, 1.393, 22.459], [1.568, 4.915, 18.35], [0.228, 6.325, 18.961], [3.98, 3.077, 19.883], [10.149, 1.136, 19.763], [8.923, 10.142, 21.977], [3.625, 8.396, 23.938], [9.615, 3.48, 16.551], [7.742, 10.29, 18.05], [3.624, 4.899, 23.939], [2.258, 4.896, 22.463], [3.884, 6.676, 19.93], [4.779, 10.349, 17.856], [0.815, 4.893, 23.985], [3.624, 1.396, 23.937], [8.874, 4.894, 23.935], [1.146, 6.645, 22.174], [0.18, 1.683, 16.94], [8.925, 3.143, 21.976], [6.068, 8.392, 23.983], [2.449, 8.341, 20.315], [6.396, 3.142, 22.174], [0.73, 4.674, 16.506], [4.922, 10.142, 23.564], [1.237, 1.576, 18.588], [8.082, 4.858, 20.291], [6.067, 1.392, 23.985], [7.753, 8.407, 20.391], [1.145, 3.143, 22.175], [1.146, 10.145, 22.174], [7.509, 4.893, 22.459], [2.128, 10.175, 18.4], [2.258, 1.394, 22.463], [8.946, 6.834, 19.804], [3.266, 2.166, 15.36], [7.508, 8.393, 22.46], [3.799, 10.056, 19.713], [2.555, 4.856, 20.287], [5.588, 4.277, 14.284], [3.674, 10.144, 21.979], [4.922, 6.642, 23.563], [6.395, 6.642, 22.172], [3.674, 6.646, 21.979], [0.211, 3.516, 19.0], [7.637, 1.438, 20.237], [0.816, 8.393, 23.987], [7.771, 6.525, 18.278], [10.026, 8.695, 19.27], [9.019, 2.962, 19.901], [5.437, 3.07, 18.384], [2.726, 3.128, 18.237], [0.816, 1.392, 23.987], [5.483, 5.403, 17.053], [6.067, 4.892, 23.985], [4.969, 1.229, 19.989], [5.165, 5.067, 19.92], [6.276, 4.93, 12.05], [7.927, 3.883, 13.731], [4.84, 3.329, 16.131], [8.017, 1.67, 12.665], [0.973, 8.342, 16.509], [6.35, 1.735, 16.306], [8.123, 3.293, 18.1], [8.152, 0.34, 15.149], [1.505, 2.813, 13.831], [6.035, 8.015, 17.018], [5.452, 6.907, 13.713], [4.908, 8.312, 19.546], [5.46, 1.543, 11.041], [9.826, 6.92, 15.034], [3.619, 5.214, 12.638], [3.154, 10.225, 15.631], [2.755, 6.632, 18.216]]}, "structure_after_r2SCAN": {"cell_angstrom": [10.5, 10.5, 29.0], "elements": "O Si O Si O O O O O O Si O Si O O O O Si O Si O O O Si O O Si O O O O Si Si Si O O Si O Si O O O O O O O Si Si Si O Si O Si Si O Si O O O O Si O Si Si O O O O O O Si O O Hf O O Hf Hf Hf Hf O Hf O O Hf O Hf Hf Hf Hf O Hf O O O Hf O O Hf Hf O O O O O O O O O O O Hf Hf O O O O O Hf O Hf Hf O Hf Hf O O O Hf O O O O O O O Hf O O O O O O O O Gd Gd O O O O Ba Ba Ba O O Ba Ba O Ba O", "tags": "01110011101001001010010001100110000011100011000111010000011110111111101121121222211212222111122112211222212212121121222121121112222112111112121111111111111111111", "positions_angstrom": [[3.092, 1.121, 7.379], [10.393, 8.841, 11.141], [5.564, 5.572, 9.129], [5.701, 8.55, 10.65], [2.183, 6.984, 5.588], [3.866, 6.94, 7.629], [1.579, 2.269, 9.315], [10.066, 8.376, 9.597], [3.057, 0.566, 11.868], [9.058, 6.115, 8.297], [2.736, 9.907, 10.831], [5.565, 9.463, 7.221], [1.804, 0.98, 8.345], [0.093, 6.037, 10.405], [3.583, 2.873, 5.565], [0.832, 9.074, 6.227], [9.924, 3.674, 9.718], [8.568, 6.41, 6.787], [2.099, 10.267, 9.355], [7.041, 9.083, 7.783], [3.903, 4.361, 7.862], [9.837, 7.683, 12.175], [1.005, 6.893, 7.9], [4.42, 4.039, 6.348], [9.868, 6.897, 5.898], [4.204, 9.202, 10.447], [6.186, 8.449, 13.604], [9.535, 0.22, 5.219], [8.294, 2.97, 7.848], [-0.015, 2.025, 11.589], [5.357, 9.442, 14.564], [8.001, 0.454, 5.751], [0.483, 0.132, 5.953], [3.167, 1.306, 5.774], [6.786, 10.088, 5.013], [8.024, 4.979, 6.164], [3.13, 4.596, 11.147], [5.604, 7.004, 10.93], [5.108, 5.466, 13.119], [7.524, 7.674, 7.029], [7.779, 2.079, 5.573], [0.487, 0.898, 7.4], [6.733, 8.986, 9.409], [7.994, 6.371, 10.753], [7.997, 10.326, 7.28], [5.934, 3.531, 6.555], [3.774, 6.914, 5.984], [8.416, 3.154, 9.424], [0.683, 2.982, 10.433], [1.496, 8.963, 11.42], [7.532, 3.424, 6.496], [4.144, 3.465, 10.794], [3.947, 5.738, 8.735], [5.308, 9.598, 5.624], [4.627, 8.132, 5.273], [0.841, 7.464, 6.376], [4.285, 0.281, 5.207], [8.341, 1.63, 10.07], [6.279, 9.151, 12.086], [9.526, 10.164, 11.521], [9.035, 1.211, 11.492], [4.343, 5.45, 5.52], [10.329, 6.843, 9.031], [6.53, 5.587, 10.479], [7.282, 4.044, 10.084], [9.379, 5.158, 12.735], [1.605, 3.978, 11.334], [2.967, 5.767, 10.0], [9.366, 2.628, 14.655], [1.712, 0.873, 5.142], [9.396, 6.213, 11.524], [7.632, 8.256, 14.321], [3.607, 3.134, 21.682], [6.167, 1.138, 18.013], [2.418, 1.519, 20.046], [8.807, 8.38, 23.636], [1.207, 8.196, 18.139], [10.104, 3.129, 23.264], [2.193, 8.382, 22.163], [4.856, 3.13, 23.266], [6.328, 10.13, 21.874], [6.555, 4.812, 18.271], [8.347, 4.819, 15.557], [8.856, 6.629, 21.678], [8.68, 10.106, 19.516], [8.807, 1.382, 23.636], [10.104, 6.629, 23.264], [10.105, 10.129, 23.265], [7.441, 1.38, 22.16], [1.503, 4.917, 18.083], [0.148, 6.313, 18.654], [3.912, 3.064, 19.623], [10.088, 1.129, 19.453], [8.856, 10.128, 21.679], [3.558, 8.382, 23.64], [9.549, 3.482, 16.416], [7.679, 10.291, 17.802], [3.558, 4.886, 23.64], [2.192, 4.883, 22.164], [3.815, 6.653, 19.642], [4.704, 10.343, 17.623], [0.748, 4.88, 23.686], [3.558, 1.383, 23.639], [8.808, 4.881, 23.637], [1.079, 6.632, 21.875], [0.119, 1.644, 16.686], [8.858, 3.13, 21.678], [6.001, 8.379, 23.684], [2.374, 8.323, 20.032], [6.329, 3.129, 21.875], [0.702, 4.644, 16.231], [4.855, 10.129, 23.265], [1.193, 1.557, 18.3], [8.012, 4.839, 20.017], [6.0, 1.379, 23.687], [7.7, 8.401, 20.107], [1.078, 3.13, 21.877], [1.079, 10.132, 21.876], [7.442, 4.88, 22.161], [2.052, 10.17, 18.15], [2.191, 1.381, 22.165], [8.882, 6.829, 19.524], [3.132, 2.119, 15.139], [7.441, 8.38, 22.161], [3.731, 10.049, 19.435], [2.468, 4.847, 20.001], [5.484, 4.347, 14.235], [3.607, 10.131, 21.681], [4.855, 6.629, 23.264], [6.328, 6.629, 21.874], [3.607, 6.633, 21.68], [0.112, 3.512, 18.654], [7.584, 1.41, 19.981], [0.75, 8.38, 23.688], [7.708, 6.507, 18.025], [9.955, 8.671, 18.987], [8.963, 2.924, 19.632], [5.402, 3.061, 18.207], [2.685, 3.136, 17.954], [0.75, 1.379, 23.688], [5.341, 5.439, 16.934], [6.0, 4.879, 23.686], [4.885, 1.215, 19.743], [5.096, 5.062, 19.707], [6.215, 4.95, 12.024], [7.81, 3.86, 13.645], [4.665, 3.293, 15.997], [7.959, 1.62, 12.62], [0.916, 8.381, 16.273], [6.263, 1.74, 16.107], [8.029, 3.224, 17.882], [8.162, 0.308, 15.063], [1.357, 3.086, 13.84], [5.946, 8.002, 16.804], [5.384, 6.983, 13.644], [4.824, 8.297, 19.311], [5.418, 1.512, 11.192], [9.769, 6.897, 14.925], [3.544, 5.302, 12.6], [3.05, 10.192, 15.22], [2.666, 6.626, 17.946]]}, "run_times": ["melt and quench of 2 cells with the learned potential PET-MAD, 64 runs (161 atoms): 1,948 to 7,378 s each on 4 vCPUs (AMD EPYC, Intel Xeon).", "r²SCAN relaxation in VASP, 126 runs (161 atoms): 1,208 to 7,001 s each on 16 vCPUs (AMD EPYC, Intel Xeon).", "HSE06 single point in VASP, 4 runs (161 atoms): 1,937 to 2,268 s each on 16 vCPUs (AMD EPYC)."]}